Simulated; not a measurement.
{"formula": "BaZnCo2F8", "space_group": "P-1", "property": "Bader charges", "method": {"name": "r²SCAN+U (U = 2.3 eV on Co), with Bader's analysis of the density", "program": "our DFT code", "known_error": "In our tests on over 100 crystals, our DFT code's and VASP's mean charges of an element differed by 0.01 e in the median, and by about 0.3 e at most, in perchlorates, where our DFT code's match a calculation with all the electrons."}, "notes": ["A Bader charge is not an oxidation state: in a salt it's usually smaller, and in an alloy it also counts how the atoms share the space.", "Our own script averages the atoms' charges, and gives any maximum of the density on a bond between two like atoms of a non-metal or metalloid to those atoms.", "The remaining notes are on the crystal's structure and ground state.", "In our tests on five chlorides and bromides, the gap in r²SCAN with a U was up to 1.5 eV too narrow. We have tested no fluoride, whose gap may be several eV too narrow.", "r²SCAN+U can choose the wrong magnetic order, or give one to a crystal that really has none."], "structure": {"cell": {"a": 4.456, "b": 4.973, "c": 7.77, "alpha": 94.18, "beta": 92.9, "gamma": 93.1}, "sites": [["Ba", "1a", 0, 0, 0], ["Zn", "1b", 0, 0, 0.5], ["Co", "2i", 0.48, 0.5321, 0.6933], ["F", "2i", 0.1342, 0.2361, 0.3175], ["F", "2i", 0.1784, 0.2363, 0.7163], ["F", "2i", 0.3435, 0.7302, 0.4861], ["F", "2i", 0.4532, 0.7283, 0.9169]], "relaxed_in": "r²SCAN+U (U = 2.3 eV on Co)", "starting_structure": "a calculated one from the Alexandria database"}, "values": {"mean_charges_e": {"Ba": 1.74, "Zn": 1.53, "Co": 1.53, "F": -0.79}, "mean_basin_volumes_Å3": {"Ba": 24.9, "Zn": 8.8, "Co": 11.2, "F": 14.3}}, "ground_state": {"method": "r²SCAN+U", "program": "our DFT code", "energy_above_hull_meV_per_atom": 105, "magnetic_order": "antiferromagnetic"}, "run_times": {"this_property": ["Our DFT code, r²SCAN+U single point with Bader charges (24 atoms, 120 k-points, spin-polarised): 53 s on 16 vCPUs (AMD EPYC)."]}}